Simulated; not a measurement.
{"formula": "Y4RuAu", "space_group": "C2/c", "property": "Mössbauer parameters", "of": {"nucleus": "197Au"}, "method": {"name": "r²SCAN", "program": "dft", "known_error": "Those of linear gold(I) were 11 to 38% too small, and those of square-planar gold(III) up to 1.9 mm/s off, most of all where the measured one is near zero."}, "notes": ["Spin–orbit coupling is left out, which can move the gradients at and beside Au. In our tests it moved some heavy elements' by next to nothing, and Bi's in Bi₂Se₃ by over half.", "Where the asymmetry is near 1, the signs and Vzz's axis say little.", "The line was fitted to shifts from −1.47 to +2.45 mm/s, so one outside that range may be further off."], "structure": {"cell": {"a": 8.384, "b": 12.258, "c": 6.303, "beta": 104.35}, "sites": [["Y", "8f", 0.101, 0.1712, 0.0328], ["Y", "8f", 0.1999, 0.4224, 0.4285], ["Ru", "4e", 0, 0.0022, 0.25], ["Au", "4e", 0, 0.6293, 0.25]], "relaxed_in": "r²SCAN", "starting_structure": "a calculated one from the Alexandria database"}, "values": {"sites": {"Au": {"isomer_shift_mm_per_s": null, "quadrupole_splitting_mm_per_s": 1.77, "Vzz_1e21_V_per_m2": 14.8, "asymmetry": 0.9, "Vzz_axis": "at 20° to its shortest bond (to Y)"}}}, "ground_state": {"method": "r²SCAN", "program": "dft", "energy_above_hull_meV_per_atom": 18, "magnetic_order": "none"}, "notes_on_the_results": {"notes": ["The parameters are for atoms at rest. Velocities are for the γ ray of 77.3 keV. The splitting has the sign of eQVzz, for the ground level's tabulated quadrupole moment Q of +547 mb (Stone, IAEA, INDC(NDS)-0833, 2021).", "At Au the isomer shift comes out as +6.61 mm/s.", "By Löwdin's projections in the DFT code, Au's d orbitals hold 9.56 electrons, and dxy + dx²−y² − (dxz + dyz)/2 − dz² is 0.00, with z along the axis of Vzz. These counts move charge from anions to cations, so they compare only between sites with like neighbours, and to about 0.03 electron. A positive imbalance makes Vzz more positive, but uneven p orbitals, which aren't counted, often outweigh it.", "The isomer shift is against a source in Pt, from the density at the nucleus by a straight line that is fitted to the measured shifts of 12 sites. It misses those by nearly a fifth of their range, so the shift isn't given as a value."]}, "run_times": {"this_property": ["r²SCAN single point with electric field gradients (12 atoms, 640 k-points): 56 s on 16 vCPUs (Intel Xeon).", "r²SCAN single point with electric field gradients on a coarser k-mesh as a check (12 atoms, 288 k-points): 1.8 min on 4 vCPUs (Intel Xeon).", "r²SCAN single point (12 atoms, 288 k-points): 27 s on 16 vCPUs (Intel Xeon).", "Together these used 29 vCPU-minutes."]}}